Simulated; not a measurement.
{"formula": "InNbO4", "space_group": "P2/c", "property": "a calculation that gave no result", "of": {"calculation": "a search for hops in a learned potential", "settings": {"ion": "In", "by": "interstitial"}}, "method": {"name": "a search for hops in a learned potential, for the crystal as relaxed in r²SCAN", "program": "UPET 0.3.1, and the DFT code"}, "notes": ["The remaining notes are on the crystal's structure and ground state.", "In a wide-gap oxide of Ti, V, Nb, Ta, Mo or W, the gap in r²SCAN is typically 0 to 15% below the measured edge of absorption, by our tests."], "structure": {"cell": {"a": 4.859, "b": 5.797, "c": 5.153, "beta": 91.02}, "sites": [["In", "2e", 0, 0.1812, 0.25], ["Nb", "2f", 0.5, 0.6783, 0.25], ["O", "4g", 0.2404, 0.1188, 0.5985], ["O", "4g", 0.2851, 0.3974, 0.0615]], "relaxed_in": "r²SCAN", "starting_structure": "a measured one from the Crystallography Open Database"}, "ground_state": {"method": "r²SCAN", "program": "dft", "energy_above_hull_meV_per_atom": 0, "magnetic_order": "none"}, "notes_on_the_results": {"notes": ["No barrier is given for interstitial In, since in the learned potential PET-MAD the defect relaxes in ways that differ by 0.61 eV on like sites. So DFT had no sound path to calculate. The search ran in the learned potential PET-MAD, in a supercell of 48 atoms that repeats every 9.1 Å, with the crystal's lattice held. The interstitial and its saddles were then relaxed again in a cell of 288 atoms (15.5 Å), whose energies are given. The potential has no notion of charge. The interstitial can rest in several forms. Form A is at (0.38, 0.11, 0.26), with 5 O at 2.13 to 2.39 Å, 1 more O at 2.78 Å and 3 Nb at 2.91 to 3.16 Å. Form B, which is 0.12 eV higher, is at (0.00, 0.60, 0.25), with 6 O at 2.12 Å and 2 Nb at 2.79 Å. Energies are counted from the interstitial's lowest form. The interstitial's lowest hops are one from form A to form A, in which 2 atoms move together, by 3.04 and 1.90 Å, with its saddle at 0.20 eV (0.80 in the smaller cell); one from form A to form B, of 3.59 Å, at 0.42 eV (1.32 in the smaller cell); one from form B to form B, of 2.83 Å in the bc plane, at 0.43 eV (1.33 in the smaller cell); one from form A to form B, in which 2 atoms move together, by 3.04 and 2.87 Å, at 0.46 eV (1.31 in the smaller cell); one from form A to form A, in which 2 atoms move together, by 1.90 and 1.90 Å, at 0.47 eV (0.63 in the smaller cell). Of 30 candidate hops, 20 were followed to a saddle. As the potential relaxes them, without DFT, the hops that it followed to a saddle cross the crystal along a at 0.20 eV, which fails a check and may be far off. That figure doesn't count as a value. Every barrier, place, length and energy here, but the perfect crystal's, comes from structures that the learned potential relaxed and DFT didn't. Within one search, any second potential only recalculates the energies, with no atom moved, and its figures aren't given here."]}, "run_times": {"this_calculation": ["The learned potential PET-MAD, relaxations and nudged elastic bands for an interstitial's hops (49 atoms, at least 20 paths, minima and saddles relaxed again with 289 atoms): 65 min on 16 vCPUs (AMD EPYC)."]}}